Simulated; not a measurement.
{"formula": "La2Rh4PtGe3", "space_group": "P-4m2", "property": "orbital make-up of the electronic states", "method": {"name": "r²SCAN, with Löwdin's projections of the states", "program": "our DFT code", "known_error": "In our tests on 61 crystals, our DFT code and VASP agreed within 0.05 eV on a centre and 1 point on a share nine times in ten, but another choice of orbitals often changes a share by 10 to 60% of itself, and typically moves a centre by 0.1 eV, or by 0.3 for an early metal's d and 0.7 for a metal's p."}, "notes": ["Our DFT code projects the states on free atoms' orbitals, made orthogonal by Löwdin's method, and our own script averages over energy, so counts and shares are approximate.", "A shell's centre is the mean energy of the middle 80% of its filled states, over all its element's atoms, and its marks are the means around their 10% and 90% points. Its count includes its share of the bonds, so a formally empty shell has one too.", "Energies are from the Fermi level, and states are counted down to −12 eV, or −17 for La 5d, Ge 4s and Ge 4p. A shell may have gaps between its marks, so its centre is a mean and needn't be a level. Weight in a distant band can pull a mark far out, and the centre too.", "Densities of states are of both spins, and are converged to about 5%, except beside narrow peaks and in dips. Those at the Fermi level are averaged over about 0.1 eV, so beside a steep edge they take in its tail.", "The rest of the states lies in shells that aren't named, such as most elements' outer s, or in no orbital, as between the atoms. Most metals' empty p shells aren't projected on, so their neighbours' counts and shares take in part of that weight.", "The d shell of La is wide enough to take in part of the neighbours' states, so its weight in the filled states and at the Fermi level can be too high.", "The f shell of La is empty in the free atom, so its count is mixed in from other states, and its weight in the filled states and at the Fermi level depends much on the projection.", "These states are calculated without spin–orbit coupling, which would split Pt 5d."], "values": {"filled_shells": {"La 5d": {"electrons_per_atom": 2.0, "centre_eV": -2.79, "lower_mark_eV": -7.3, "upper_mark_eV": -0.5}, "La 4f": {"electrons_per_atom": 0.2, "centre_eV": -1.98, "lower_mark_eV": -4.6, "upper_mark_eV": -0.3}, "Rh 4d": {"electrons_per_atom": 8.4, "centre_eV": -2.71, "lower_mark_eV": -4.6, "upper_mark_eV": -1.0}, "Pt 5d": {"electrons_per_atom": 9.0, "centre_eV": -3.3, "lower_mark_eV": -4.8, "upper_mark_eV": -0.9}, "Ge 4s": {"electrons_per_atom": 1.4, "centre_eV": -9.23, "lower_mark_eV": -10.0, "upper_mark_eV": -4.5}, "Ge 4p": {"electrons_per_atom": 2.7, "centre_eV": -3.58, "lower_mark_eV": -5.4, "upper_mark_eV": -0.9}}, "states_at_the_fermi_level_per_eV_per_atom": 0.56, "mean_states_per_eV_per_atom_in_ranges_from_the_fermi_level": {"−1.5 to 0 eV": 0.79, "−0.3 to 0 eV": 0.56, "0 to 0.3 eV": 0.54, "0 to 1.5 eV": 0.61}, "shares_at_the_fermi_level_percent": {"Rh 4d": 37, "La 5d": 19, "Ge 4p": 19, "Pt 5d": 12, "La 4f": 3, "Ge 4s": 2, "the rest": 8}, "states_at_the_fermi_level_per_eV_per_atom_of_its_element": {"La 5d": 0.53, "La 4f": 0.084, "Rh 4d": 0.52, "Pt 5d": 0.69, "Ge 4s": 0.046, "Ge 4p": 0.35}}, "structure": {"cell": {"a": 4.233, "c": 10.458}, "sites": [["La", "2g", 0, 0.5, 0.2579], ["Rh", "1a", 0, 0, 0], ["Rh", "1b", 0.5, 0.5, 0], ["Rh", "2g", 0, 0.5, 0.6463], ["Pt", "1c", 0.5, 0.5, 0.5], ["Ge", "1d", 0, 0, 0.5], ["Ge", "2g", 0, 0.5, 0.8779]], "relaxed_in": "r²SCAN", "starting_structure": "a calculated one from the Alexandria database"}, "ground_state": {"method": "r²SCAN", "program": "our DFT code", "energy_above_hull_meV_per_atom": 102, "magnetic_order": "none"}, "notes_on_the_results": {"notes": ["Within 1.5 eV of the Fermi level the density of states, per eV and atom and averaged over about 0.1 eV, is highest (1.30) at −1.30 eV. Within 1.5 eV of the Fermi level it is lowest (0.53) at +0.25 eV."]}, "run_times": {"this_property": ["Our DFT code, r²SCAN single point with density of states (10 atoms, 324 k-points, 1,792-point k-mesh for the density of states): 62 s on 16 vCPUs (Intel Xeon)."]}}